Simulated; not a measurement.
{"formula": "SbAs3Se6", "space_group": "P2_1/m", "property": "point defect", "of": {"defect": "Sn on As's site", "site": ["As", "2e", 0.9143, 0.25, 0.1488]}, "method": {"name": "HSE06 supercell at one k-point, with the atoms held where r²SCAN+rVV10 left them after a search in PBEsol, and corrected for its size", "program": "VASP 6.6.1, with our DFT code for the band gap and the permittivities, and pydefect 0.10.1 for the correction", "known_error": "Twenty donors' levels were 0.13 eV from measured ones on average, but the eight deeper than 0.1 eV were 0.3 off and the worst 1.2."}, "notes": ["Charges from +1 to −1 were calculated, in a supercell of 60 atoms whose images lie 11.4 Å apart. There, at one mean-value k-point, away from Γ, VASP relaxed nine defect structures with PBEsol, and then, with r²SCAN+rVV10, the best at each charge that the defect held. A relaxation stops, often at its first step in the second functional, once it is predicted to gain under 4 meV more in the first or 8 meV in the second, and that gain is counted. One that runs out of steps may have up to 50 meV left. The size correction (after Kumagai and Oba) uses a static permittivity of 16 to 118 by axis. Of three sites it is on the one that is lowest at a charge of −1, by 0.16 and 0.48 eV in PBEsol. Its other charges were started only there, and on another site its levels may differ.", "Only the nearest neighbours are listed, so longer bonds may be left out.", "The remaining notes are on the crystal's structure and ground state.", "Without spin–orbit coupling, a narrow gap in r²SCAN+rVV10 of a compound of Sb, Te, Hg or Tl can be too wide as well as too narrow."], "caution": "Some of these results are doubtful; see the notes after them.", "structure": {"cell": {"a": 11.642, "b": 3.809, "c": 12.126, "beta": 107.32}, "sites": [["Sb", "2e", 0.1679, 0.25, 0.4781], ["As", "2e", 0.3645, 0.25, 0.947], ["As", "2e", 0.5882, 0.25, 0.6299], ["As", "2e", 0.9143, 0.25, 0.1488], ["Se", "2e", 0.14, 0.25, 0.9928], ["Se", "2e", 0.2532, 0.25, 0.2959], ["Se", "2e", 0.5602, 0.25, 0.8944], ["Se", "2e", 0.6041, 0.25, 0.437], ["Se", "2e", 0.7385, 0.25, 0.2149], ["Se", "2e", 0.984, 0.25, 0.6312]], "relaxed_in": "r²SCAN+rVV10", "starting_structure": "a calculated one from the Alexandria database"}, "values": {"host_band_gap_eV": 0.94, "stable_charges": null, "transition_levels": null}, "ground_state": {"method": "r²SCAN+rVV10", "program": "our DFT code", "energy_above_hull_meV_per_atom": 27, "magnetic_order": "none"}, "notes_on_the_results": {"notes": ["VASP then ran HSE06 on three of the defect's structures and on the perfect cell, with the atoms held. Those are the states that were stable in r²SCAN or might become so, and the hybrid hasn't tested any other charge. The valence-band top is the perfect cell's highest level, moved by r²SCAN's step from its k-point to the true top, and the gap of 0.9 eV is HSE06's by our DFT code. These values leave out spin–orbit coupling, which narrows the ground state's gap by 0.02 eV.", "A charge of +1 isn't counted, since its last carriers may belong to the host, and stay near the defect only in so small a cell. But it may be a real state of the defect.", "As the Fermi level rises through the gap, the defect's charge seems to go from +1 to −1. (+1/−1) isn't settled, and came out 0.19 eV above the valence-band top and 0.75 eV below the conduction-band bottom. It takes more than one electron at once, but there the charge 0 lies 0.08 eV higher, so near that a negative U isn't shown.", "Counting from the valence-band top, the study from r²SCAN+rVV10's energies, in the same gap, has (0/−1) at 0.12 eV.", "At a charge of −1, it has 6 Se at 2.80 to 3.34 Å, where As had 5 Se at 2.41 to 3.20 Å, and lies 0.3 Å off the site. At a charge of +1, it has 5 Se at 2.58 to 2.91 Å, where As had 3 Se at 2.41 to 2.52 Å, and lies 0.4 Å off the site."]}, "run_times": {"this_property": ["Our DFT code, r²SCAN single point (20 atoms, 18 k-points): 13 s on 4 vCPUs (AMD EPYC).", "Our DFT code, r²SCAN single point (20 atoms, 72 k-points): 13 s on 16 vCPUs (AMD EPYC).", "Our DFT code, r²SCAN single point with band energies, 3 runs (20 atoms, 48 k-points): from 11 s (bands at 24 k-points) to 31 s (bands at 92 k-points) on 16 vCPUs (AMD EPYC), summing to 55 s.", "Our DFT code, r²SCAN single point with band energies (20 atoms, 42 k-points, bands at 4 k-points): 30 s on 4 vCPUs (AMD EPYC).", "Our DFT code, HSE06 single point with band energies (20 atoms, 36 k-points, bands at 5 k-points): 81 min on 32 vCPUs (AMD EPYC).", "Our DFT code, r²SCAN DFPT Γ-point phonons, permittivity and Born charges with their ground state (20 atoms, 72 k-points, further k-points of its own for the field's response): 9.3 min on 16 vCPUs (AMD EPYC).", "Our DFT code, r²SCAN DFPT Γ-point phonons with their ground state (20 atoms, 320 k-points): 11 min on 16 vCPUs (AMD EPYC).", "pydefect, finite-size charge corrections, 11 runs: 2 to 4 s each on 4 vCPUs, summing to 26 s.", "Its runs, timed or not, include those on the perfect crystal, and the semilocal search for the defect's structures."]}}